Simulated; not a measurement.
{"formula": "Fe4Ir", "space_group": "I4/m", "property": "magnetic moments under pressure", "method": {"name": "r²SCAN, from cells of slightly less and more volume with the shape and atoms relaxed, at 0 K", "program": "dft", "known_error": "In our tests of r²SCAN on three strongly magnetic metals, the net moment's fall with pressure was within 12% of the measured one in two of them, but three times too small in YFe₂, and in 29 crystals whose d ln m/d ln V was 1 or more, another meta-GGA found no magnetic order in half, and typically differed by a factor of two in the rest."}, "notes": ["The values leave out spin–orbit coupling.", "The remaining notes are on the crystal's structure and ground state.", "r²SCAN puts the magnetic metals Cr, Fe and Co too low in energy beside many of their compounds, so one that has been made can seem unstable, most of all where that element is among its competing phases.", "The magnetic orders were compared without spin–orbit coupling, which is strong on Ir, and can change which is lowest.", "r²SCAN can give a metal moments that are too large, or that the real one lacks, and can choose the wrong order."], "values": {"log_moment_slope_with_log_volume": 0.54, "hydrostatic_bulk_modulus_GPa": 203}, "structure": {"cell": {"a": 6.541, "c": 2.91}, "sites": [["Fe", "8h", 0.1946, 0.3977, 0], ["Ir", "2a", 0, 0, 0]], "relaxed_in": "r²SCAN", "starting_structure": "a calculated one from the Alexandria database"}, "ground_state": {"method": "r²SCAN", "program": "dft", "energy_above_hull_meV_per_atom": 5, "magnetic_order": "ferromagnetic"}, "notes_on_the_results": {"notes": ["With 2% less and more volume (steps of 0.02 in ln V), and the shape and atoms relaxed, in the same magnetic order, the pressure changes by +4.28 and −3.86 GPa, which is a bulk modulus of 203 GPa. Each 1% of volume changes a by 0.34% and c by 0.32%.", "The integral of the spin density's size, which is 2.64 μB per atom, changes by −1.06% when squeezed and by +1.08% when stretched, so d ln m/d ln V is 0.54. The net moment changes by −0.098 and +0.103 μB per formula unit."]}, "run_times": {"this_property": ["r²SCAN relaxation in a fixed cell, 7 runs (5 atoms, 1,536 k-points, spin-polarised): from 9 s (2 steps) to 18 s (3 steps) on 16 vCPUs (AMD EPYC), summing to 98 s."]}}